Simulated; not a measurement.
{"formula": "Ba3Ge4", "space_group": "P4_2/mnm", "property": "orbital make-up of the electronic states", "method": {"name": "r²SCAN, with Löwdin's projections of the states", "program": "our DFT code", "known_error": "In our tests on 61 crystals, our DFT code and VASP agreed within 0.05 eV on a centre and 1 point on a share nine times in ten, but another choice of orbitals often changes a share by 10 to 60% of itself, and typically moves a centre by 0.1 eV, or by 0.3 for an early metal's d and 0.7 for a metal's p."}, "notes": ["Our DFT code projects the states on free atoms' orbitals, made orthogonal by Löwdin's method, and our own script averages over energy, so counts and shares are approximate.", "A shell's centre is the mean energy of the middle 80% of its filled states, over all its element's atoms, and its marks are the means around their 10% and 90% points. Its count includes its share of the bonds, so a formally empty shell has one too.", "Energies are from the valence-band top, and states are counted down to −17 eV. A shell may have gaps between its marks, so its centre is a mean and needn't be a level. Weight in a distant band can pull a mark far out, and the centre too.", "The shares of the highest filled and the lowest empty state are means over any states that are degenerate with them. Those within 0.3 eV can differ, since a flatter band nearby can outweigh that state.", "The rest of the states lies in shells that aren't named, such as most elements' outer s, or in no orbital, as between the atoms. Most metals' empty p shells aren't projected on, so their neighbours' counts and shares take in part of that weight.", "The empty d shell of Ba is projected on for the shares, and not for the counts.", "The d shell of Ba is wide enough to take in part of the neighbours' states, so its weight in the filled states can be too high.", "These states are calculated without spin–orbit coupling, which would split Ba 5p."], "caution": "The crystal's structure or ground state is in some doubt; see the notes after the results.", "structure": {"cell": {"a": 8.642, "c": 12.122}, "sites": [["Ba", "4d", 0, 0.5, 0.25], ["Ba", "4e", 0, 0, 0.1698], ["Ba", "4f", 0.3385, 0.3385, 0], ["Ge", "8i", 0.0921, 0.698, 0], ["Ge", "8j", 0.1984, 0.1984, 0.3505]], "relaxed_in": "r²SCAN", "starting_structure": "a calculated one from the Materials Project"}, "values": {"filled_shells": {"Ba 5p": {"electrons_per_atom": 6.0, "centre_eV": -13.86, "lower_mark_eV": -14.2, "upper_mark_eV": -13.3}, "Ge 4s": {"electrons_per_atom": 1.6, "centre_eV": -7.77, "lower_mark_eV": -11.2, "upper_mark_eV": -4.5}, "Ge 4p": {"electrons_per_atom": 3.3, "centre_eV": -2.12, "lower_mark_eV": -7.5, "upper_mark_eV": -0.3}}, "shares_within_0.3_eV_of_the_valence_band_top_percent": {"Ge 4p": 62, "Ba 5d": 32, "Ge 4s": 1, "the rest": 5}, "shares_within_0.3_eV_of_the_conduction_band_bottom_percent": {"Ba 5d": 49, "Ge 4p": 47, "Ge 4s": 1, "the rest": 4}, "shares_of_the_highest_filled_state_percent": {"Ge 4p": 71, "Ba 5d": 24, "the rest": 5}, "shares_of_the_lowest_empty_state_percent": {"Ba 5d": 51, "Ge 4p": 46, "the rest": 3}}, "ground_state": {"method": "r²SCAN", "program": "our DFT code", "energy_above_hull_meV_per_atom": 0, "magnetic_order": "none"}, "notes_on_the_results": {"notes": ["The highest energy at which Ba 5p holds most of the states is −13.34 eV, and the next band begins 2.00 eV above that.", "The remaining notes are on the crystal's structure and ground state.", "In r²SCAN, a gap as narrow as this crystal's is often half the real one, or less."]}, "run_times": {"this_property": ["Our DFT code, r²SCAN single point with density of states, 2 runs (28 atoms, 48 k-points, 245-point k-mesh for the density of states): 73 s each on 16 vCPUs (AMD EPYC).", "Of these, the runs added for the analysis of the shells (methods run: r²SCAN) used 19 vCPU-minutes.", "Of these, the runs added for the analysis of the band edges (methods run: r²SCAN) used 19 vCPU-minutes.", "A calculation may also rest on runs that weren't added for it."]}}